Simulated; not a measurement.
{"layers_of": "C", "formula": "C", "series": "Only the coverage changes.", "face": "CsCl-type RuSi(110)", "about": "Part of a network of reactions for the thermal atomic layer deposition of RuSi on itself. The slab was cut from the crystal at rev-vdW-DF2's lattice (a = 2.931 Å), and is 6.3 Å thick, with its lowest 50% of atoms held and Ru and Si outermost. In rev-vdW-DF2 it had the lowest surface energy of 8 endings of 5 low-index faces that aren't polar, each in its smallest cell, at chemical potentials midway between those of the film's equilibria with its two neighbouring solids. In rev-vdW-DF2's tests of this slab with Cl, CO and an adatom, a finer k-mesh than the energies' moved an energy of adsorption by up to 0.03 eV (1.5%), a wider cell (where the site was the same) by 0.02 eV (1.1%), and more held layers by 0.04 eV (2.2%), where the percentages are of those energies' mean size. The film is taken to be this form of the crystal, though it may grow in another, or be amorphous.", "method": "Plane-wave PAW DFT in our DFT code. rev-vdW-DF2 made the structures and vibrations, from starts that learned potentials proposed, and r²SCAN+rVV10, optB88-vdW and RPBE are single points on those structures. optB88-vdW is close kin to rev-vdW-DF2, so their agreement shows little. RPBE has no dispersion, so it binds large fragments too weakly, to the slab and to each other. A star marks what is adsorbed. Energies are electronic, with no zero-point energy unless they say so. PET-MAD ran with D3 dispersion. The slab is Ru32Si32, with its lowest 32 atoms held, in a cell of 0.97 nm² by 22.5 Å, with a dipole correction. Its k-mesh is 2×2 shifted for structures and 3×3 for energies, which are extrapolated from a Gaussian smearing of 0.2 eV. Each energy had a search for lower electronic states. rev-vdW-DF2's also tested for a magnet, and the other methods have spin only where it found one. Each layer is the lowest that was found with every copy whole and touching the slab, and with no atom of the slab over about 1.8 Å from its site. It has to repeat with the cell, so an order that doesn't fit is missed. Copies may not come within bonding distance, of about 1.25 single bonds, except by metal, Si or B atoms, or as bare P. Nothing here tests a layer against breaking up, or against a compound of the film.", "known_errors": ["Against 9 binding energies of H, O and small molecules on Ru, Rh and Ir, derived from measurements, the mean absolute error was 0.33 eV (29% of the mean size) in rev-vdW-DF2, 0.49 (43%) in r²SCAN+rVV10, 0.33 (29%) in optB88-vdW and 0.29 (25%) in RPBE. In rev-vdW-DF2, all of them were too strong. RPBE's error is mostly that of NH₃ and two alkanes, which it binds too weakly or not at all. In rev-vdW-DF2, 7 differences between them of over 0.2 eV (0.61 on average) were 25% off, and 100% had the right sign. So rev-vdW-DF2 missed our pass mark (0.2 eV and 25%, with differences under 50% off and 85% right in sign). Trends between faces are barely tested. No measured case had a halogen, a precursor or a large ligand, or was on Mo or a compound.", "Against the 7 densest layers seen in vacuum on Ru and Rh, the mean absolute error was 0.10 of a layer (17% of the mean size) in rev-vdW-DF2, 0.14 (23%) in r²SCAN+rVV10, 0.10 (17%) in optB88-vdW and 0.08 (14%) in RPBE. Ours end where one more molecule binds by under 30 kT, partly at assumed temperatures, and Cl's and Br's were 56% and 31% too dense in rev-vdW-DF2, though slow sticking may limit the measured ones. Against 2 measured falls of binding with coverage on Ru, the mean absolute error was 0.18 eV (41% of the mean size) in rev-vdW-DF2, 0.15 (34%) in r²SCAN+rVV10, 0.18 (40%) in optB88-vdW and 0.07 (16%) in RPBE. So rev-vdW-DF2 met our pass mark (20% in the layers, and 0.2 eV and 50% in the falls). No measured case was of a large ligand, or on Mo or a compound.", "For 42 random fragments and faces, a search twice as long from another seed differed by 0.010 eV a copy on average over 216 counts (4% of their mean change with coverage), and 0.24 at worst, where no atom of the slab had moved by over 0.8 Å. Where one had, it was 0.037 eV a copy on average over 69 counts (11% of their mean change with coverage), and 0.23 at worst.", "In 54 random cases with no spin in the narrower cells, VASP's r²SCAN+rVV10 gave the changes in a copy's mean energy with coverage within 0.011 eV of this program's on average (2.4% of their mean size), and 0.05 eV at worst."], "search": "At each count the learned potential PET-MAD began 64 to 112 relaxations, of ordered and random arrangements and of changes to the lowest. Another learned potential also ranked the lowest, with short anneals. DFT relaxed up to 4 of each count, and a lower one may exist.", "reaction": "CH4(g) → C* + 2 H2(g)", "how_to_read": "A further copy's energy is the mean for those added since the row before. Structures have z from the clean slab's highest atom. Only the last listed copy vibrates, with everything else still, and it needn't be a typical one.", "clean_face_in_rev-vdW-DF2": {"sides_Å": [[10.15, 0.0], [-3.38, 9.57]], "repeats_of_its_smallest_cell": 8, "work_function_eV": 5.14, "highest_atoms_Å": "Si 6.77 5.98 -2.09; Si 1.69 5.98 -2.09; Si 5.08 3.59 -2.09; Si 8.46 1.20 -2.09; Si 0.00 3.59 -2.09; Si 3.38 1.20 -2.09; Si 3.38 8.38 -2.09; Si -1.69 8.37 -2.09; Ru 4.23 5.98 -2.18; Ru -0.85 5.98 -2.18; Ru 2.54 3.59 -2.18; Ru 5.92 1.20 -2.18; Ru 7.61 3.59 -2.18; Ru 0.85 1.20 -2.18; Ru 0.85 8.37 -2.18; Ru 5.92 8.37 -2.18; Si 5.08 7.18 0.00; Si 0.00 7.18 0.00; Si 3.39 4.79 0.00; Si 6.77 2.39 0.00; Si -1.69 4.79 0.00; Si 1.69 2.39 0.00; Si 5.08 0.00 0.00; Si 0.00 0.00 0.00; Ru 5.92 4.79 -0.15; Ru 0.85 4.79 -0.15; Ru 4.23 2.39 -0.15; Ru 7.62 0.00 -0.15; Ru -0.85 2.39 -0.15; Ru 2.54 0.00 -0.15; Ru 2.54 7.18 -0.15; Ru -2.54 7.18 -0.15"}, "layers": [{"copies": 1, "per_nm²": 1.0, "each_further_copy_eV": {"rev-vdW-DF2": 2.18, "r²SCAN+rVV10": 2.3, "optB88-vdW": 2.19, "RPBE": 2.74, "range": "0.56 eV, 24% of their mean size (0.12 eV without RPBE)", "signs": "agree"}, "in_rev-vdW-DF2": {"copies_by_their_bonds": {"C to 3 Ru and 2 Si": 1}, "bonds_to_the_slab_Å": {"C–Ru": "2.17 to 2.19", "C–Si": "1.82"}, "mean_bader_charge_e": -1.91, "work_function_eV": 5.11, "largest_move_of_a_slab_atom_Å": 0.38, "the_last_copy's_wavenumbers_cm-1": "358 498 859", "structure_Å": "C 0.85 1.20 0.01"}}, {"copies": 4, "per_nm²": 4.1, "each_further_copy_eV": {"rev-vdW-DF2": 2.54, "r²SCAN+rVV10": 2.6, "optB88-vdW": 2.56, "RPBE": 3.07, "range": "0.53 eV, 20% of their mean size (0.06 eV without RPBE)", "signs": "agree"}, "mean_of_all_copies_eV": {"rev-vdW-DF2": 2.45, "r²SCAN+rVV10": 2.52, "optB88-vdW": 2.47, "RPBE": 2.99}, "in_rev-vdW-DF2": {"copies_by_their_bonds": {"C to 3 Ru and 2 Si": 4}, "bonds_to_the_slab_Å": {"C–Ru": "2.13 to 2.28", "C–Si": "1.77"}, "to_the_nearest_other_copy_Å": "5.08", "mean_bader_charge_e": -2.04, "work_function_eV": 4.84, "largest_move_of_a_slab_atom_Å": 0.34, "the_last_copy's_wavenumbers_cm-1": "229 528 994", "structure_Å": "C 0.85 1.20 0.09; C 4.23 5.98 0.10; C 5.92 1.20 0.10; C -0.85 5.98 0.10"}}, {"copies": 5, "per_nm²": 5.1, "mean_of_all_copies_eV": {"rev-vdW-DF2": 2.52, "r²SCAN+rVV10": 2.66, "optB88-vdW": 2.5, "RPBE": 2.99}, "in_rev-vdW-DF2": {"copies_by_their_bonds": {"C to 3 Ru and 2 Si": 3, "C to 2 Ru and 1 Si": 1, "C to 2 Ru and 2 Si": 1}, "bonds_to_the_slab_Å": {"C–Ru": "1.95 to 2.48", "C–Si": "1.78 to 1.85"}, "to_the_nearest_other_copy_Å": "3.38 to 4.13", "copies_under_a_slab_atom": 1, "mean_bader_charge_e": -1.78, "work_function_eV": 4.93, "largest_move_of_a_slab_atom_Å": 1.29, "the_last_copy_is_bonded": "C to 3 Ru and 2 Si", "the_last_copy's_wavenumbers_cm-1": "351 551 905", "structure_Å": "C 5.86 1.32 -0.01; C 0.76 1.07 0.31; C 5.97 6.60 0.80; C 2.67 3.81 0.83; C -0.72 6.01 -0.02"}}, {"copies": 6, "per_nm²": 6.2, "mean_of_all_copies_eV": {"rev-vdW-DF2": 2.62, "r²SCAN+rVV10": 2.75, "optB88-vdW": 2.59, "RPBE": 3.05}, "in_rev-vdW-DF2": {"copies_by_their_bonds": {"C to 3 Ru and 2 Si": 3, "C to 2 Ru and 2 Si": 1, "C to 1 Ru and 2 Si": 1, "C to 2 Ru and 1 Si": 1}, "bonds_to_the_slab_Å": {"C–Ru": "1.92 to 2.48", "C–Si": "1.76 to 1.88"}, "to_the_nearest_other_copy_Å": "2.89 to 4.12", "mean_bader_charge_e": -1.78, "work_function_eV": 4.99, "largest_move_of_a_slab_atom_Å": 1.57, "the_last_copy_is_bonded": "C to 3 Ru and 2 Si", "the_last_copy's_wavenumbers_cm-1": "282 485 934", "structure_Å": "C 1.06 8.63 0.58; C 0.96 1.18 0.02; C 6.91 0.52 1.73; C 6.00 3.10 0.80; C 4.18 6.05 0.03; C -0.94 5.87 0.31"}}, {"copies": 8, "per_nm²": 8.2, "mean_of_all_copies_eV": {"rev-vdW-DF2": 2.65, "r²SCAN+rVV10": 2.83, "optB88-vdW": 2.61, "RPBE": 3.08}, "in_rev-vdW-DF2": {"copies_by_their_bonds": {"C to 3 Ru and 2 Si": 4, "C to 1 Ru and 2 Si": 2, "C to 2 Ru and 1 Si": 1, "C to 2 Ru and 2 Si": 1}, "bonds_to_the_slab_Å": {"C–Ru": "1.93 to 2.27", "C–Si": "1.79 to 1.87"}, "to_the_nearest_other_copy_Å": "2.79 to 3.26", "copies_under_a_slab_atom": 4, "mean_bader_charge_e": -1.72, "work_function_eV": 4.92, "largest_move_of_a_slab_atom_Å": 1.46, "the_last_copy_is_bonded": "C to 3 Ru and 2 Si", "the_last_copy's_wavenumbers_cm-1": "305 587 952", "structure_Å": "C 0.81 3.02 0.77; C 4.18 5.88 -0.02; C 6.00 8.41 -0.02; C 3.57 3.18 1.53; C 3.61 8.28 1.41; C 0.36 8.81 1.39; C 5.87 1.12 0.12; C -0.81 6.07 0.06"}}, {"copies": 10, "per_nm²": 10.3, "mean_of_all_copies_eV": {"rev-vdW-DF2": 2.67, "r²SCAN+rVV10": 2.85, "optB88-vdW": 2.63, "RPBE": 3.07}, "in_rev-vdW-DF2": {"copies_by_their_bonds": {"C to 3 Ru and 2 Si": 4, "C to 1 Ru and 2 Si": 4, "C to 2 Ru and 2 Si": 2}, "bonds_to_the_slab_Å": {"C–Ru": "1.91 to 2.22", "C–Si": "1.78 to 1.86"}, "to_the_nearest_other_copy_Å": "2.94 to 3.22", "copies_under_a_slab_atom": 4, "mean_bader_charge_e": -1.81, "work_function_eV": 5.23, "largest_move_of_a_slab_atom_Å": 1.13, "the_last_copy_is_bonded": "C to 3 Ru and 2 Si", "the_last_copy's_wavenumbers_cm-1": "426 628 780", "structure_Å": "C 0.00 3.59 1.48; C 4.30 5.99 0.03; C 6.58 7.88 1.30; C 3.19 3.10 1.30; C 0.92 1.20 0.03; C 3.38 8.38 1.48; C 0.19 8.87 1.30; C 5.85 1.19 0.03; C 6.96 4.08 1.30; C -0.92 5.98 0.03"}}, {"copies": 12, "per_nm²": 12.3, "mean_of_all_copies_eV": {"rev-vdW-DF2": 2.66, "r²SCAN+rVV10": 2.87, "optB88-vdW": 2.63, "RPBE": 3.09}, "in_rev-vdW-DF2": {"copies_by_their_bonds": {"C to 3 Ru and 2 Si": 6, "C to 2 Ru and 2 Si": 4, "C to 1 Ru and 2 Si": 2}, "bonds_to_the_slab_Å": {"C–Ru": "1.92 to 2.32", "C–Si": "1.83 to 1.95"}, "to_the_nearest_other_copy_Å": "2.74 to 3.05", "copies_under_a_slab_atom": 6, "mean_bader_charge_e": -1.7, "work_function_eV": 4.98, "largest_move_of_a_slab_atom_Å": 1.32, "the_last_copy_is_bonded": "C to 3 Ru and 2 Si", "the_last_copy's_wavenumbers_cm-1": "463 648 780", "structure_Å": "C -0.21 3.81 1.43; C 5.82 1.08 0.16; C 0.22 8.89 1.29; C 6.77 5.98 1.40; C 7.58 3.61 0.06; C -0.86 6.08 -0.03; C 8.46 1.20 1.39; C 3.59 8.16 1.42; C 5.96 8.36 0.06; C 3.16 3.08 1.29; C 0.94 1.32 0.16; C 4.25 5.89 -0.03"}}, {"copies": 13, "per_nm²": 13.4, "mean_of_all_copies_eV": {"rev-vdW-DF2": 2.65, "r²SCAN+rVV10": 2.87, "optB88-vdW": 2.6, "RPBE": 3.08}, "in_rev-vdW-DF2": {"copies_by_their_bonds": {"C to 2 Ru and 2 Si": 7, "C to 3 Ru and 2 Si": 5, "C to 1 Ru and 2 Si": 1}, "bonds_to_the_slab_Å": {"C–Ru": "1.89 to 2.49", "C–Si": "1.82 to 2.01"}, "to_the_nearest_other_copy_Å": "2.65 to 3.06", "copies_under_a_slab_atom": 7, "mean_bader_charge_e": -1.67, "work_function_eV": 4.94, "largest_move_of_a_slab_atom_Å": 1.54, "the_last_copy_is_bonded": "C to 2 Ru and 2 Si", "the_last_copy's_wavenumbers_cm-1": "373 481 862", "structure_Å": "C -0.19 3.70 1.41; C 7.55 3.60 0.14; C -1.87 8.56 1.39; C 0.86 8.36 0.39; C 5.89 8.37 -0.04; C 0.95 1.32 0.00; C 4.17 5.86 -0.10; C 3.18 3.00 1.24; C 5.86 1.23 0.59; C 8.68 1.08 1.39; C 6.67 5.98 1.39; C -0.88 6.00 0.29; C 3.61 8.11 1.40"}}, {"copies": 14, "per_nm²": 14.4, "mean_of_all_copies_eV": {"rev-vdW-DF2": 2.74, "r²SCAN+rVV10": 2.96, "optB88-vdW": 2.71, "RPBE": 3.17}, "in_rev-vdW-DF2": {"copies_by_their_bonds": {"C to 2 Ru and 2 Si": 6, "C to 3 Ru and 2 Si": 6, "C to 2 Ru and 1 Si": 1, "C to 1 Ru and 2 Si": 1}, "bonds_to_the_slab_Å": {"C–Ru": "1.90 to 2.40", "C–Si": "1.82 to 2.02"}, "to_the_nearest_other_copy_Å": "2.41 to 3.01", "copies_under_a_slab_atom": 7, "mean_bader_charge_e": -1.58, "work_function_eV": 4.94, "largest_move_of_a_slab_atom_Å": 1.52, "the_last_copy_is_bonded": "C to 2 Ru and 2 Si", "the_last_copy's_wavenumbers_cm-1": "413 473 823", "structure_Å": "C 6.93 5.87 1.40; C 5.10 3.52 1.37; C 5.80 1.12 -0.04; C -0.78 6.11 0.02; C 4.29 5.90 0.18; C 0.92 1.18 0.66; C 2.56 3.54 0.13; C 6.05 8.38 0.23; C 3.84 8.10 1.14; C 1.86 5.85 1.42; C -0.03 8.75 1.25; C -0.19 3.77 1.38; C 7.63 3.54 -0.01; C 8.18 1.32 1.40"}}], "denser_layers": "With 15 copies PET-MAD's relaxations left no such layer: two copies came within bonding distance (32 starts). DFT didn't try that count. So the last row is where the search ended, and a real layer may saturate before or after it.", "unevenness": "In rev-vdW-DF2 these counts lie above patches of a thinner and a denser layer: 6 (0.40 eV a cell), 8 (0.41 eV a cell), 10 (0.48 eV a cell), 12 (0.22 eV a cell). Either the copies gather into islands, or the denser layer rebuilds the face, or the cell or the search missed a lower arrangement.", "lower_structures": ["In rev-vdW-DF2, with 14 in the cell, a start in which one of the slab's atoms left its site ended 0.19 eV a cell lower, so that layer is at best metastable."], "whether_the_methods_agree_on_further_copies": {"margin_eV": 0.05, "on_each_member's_sign": {"agree": 2, "disagree": 0}, "on_each_pair's_order": {"agree": 1, "disagree": 0}}, "doubts": ["Some of these results are doubtful; see the notes after them."], "notes_on_the_results": {"doubts": ["With 5, 6, 8, 10, 12, 13, 14 in the cell, atoms of the slab move by up to 1.6 Å, which the listed structures don't show. So those energies include a lifting of atoms or a rebuilding of the face, which wasn't searched for itself. They can lie several eV a cell above the lowest, so no further copy's energy is listed between such a row and the next."]}, "run_times": ["a search for a fragment's layers with the learned potential PET-MAD (80 atoms): 1,987 s on 16 vCPUs (AMD EPYC).", "anneals by molecular dynamics, and relaxations with a learned potential, and not DFT, 9 runs (65 to 78 atoms): 94 to 140 s each on one shared H100.", "relaxations with a learned potential, and not DFT, 9 runs (65 to 78 atoms): 1 to 4 s each on one shared H100.", "rev-vdW-DF2 relaxation of a slab in our DFT code, 29 runs (64 to 78 atoms): 22 to 163 s each on 16 vCPUs (AMD EPYC).", "rev-vdW-DF2 single point on a slab in our DFT code, with a search for lower electronic states, 11 runs (64 to 78 atoms): 13 to 325 s each on 16 vCPUs (AMD EPYC).", "r²SCAN+rVV10 single point on a slab in our DFT code, with a search for lower electronic states, 10 runs (64 to 78 atoms): 57 to 179 s each on 16 vCPUs (AMD EPYC).", "optB88-vdW single point on a slab in our DFT code, with a search for lower electronic states, 10 runs (64 to 78 atoms): 25 to 50 s each on 16 vCPUs (AMD EPYC).", "RPBE single point on a slab in our DFT code, with a search for lower electronic states, 10 runs (64 to 78 atoms): 15 to 43 s each on 16 vCPUs (AMD EPYC).", "rev-vdW-DF2 force constants of an adsorbate by finite differences in our DFT code, 9 runs (65 to 78 atoms): 68 to 103 s each on 16 vCPUs (AMD EPYC, Intel Xeon)."]}